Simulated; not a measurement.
{"formula": "Ba2FeInO5", "space_group": "Cmc2_1", "property": "band gap", "method": {"name": "HSE06, without phonons or spin–orbit coupling", "program": "dft", "known_error": "In our tests on 44 magnetic insulators of 3d metals, HSE06 missed the measured gap, mostly an edge of absorption, by 0.7 eV on average, and was usually too wide."}, "notes": ["Whether the gap is direct is judged in the zone of the magnetic cell, which is twice as large as the crystal's primitive cell and folds its bands.", "Excitations within a partly filled d shell can absorb light far below this gap.", "HSE06 with spin–orbit coupling isn't set up here for magnets.", "Spin–orbit coupling, which is left out, may change this gap.", "The remaining notes are on the crystal's structure and ground state.", "r²SCAN+U can choose the wrong magnetic order, or give one to a crystal that really has none."], "values": {"band_gap_eV": 3.89, "gap_type": "indirect, but nearly direct", "least_direct_gap_eV": 3.9, "band_gap_with_spin_orbit_eV": null, "sizes_of_the_largest_moments_within_atomic_spheres_μB": {"Fe": 3.71, "O": 0.24}}, "structure": {"cell": {"a": 3.465, "b": 15.149, "c": 10.933}, "sites": [["Ba", "4a", 0, 0.1122, 0], ["Ba", "4a", 0, 0.1321, 0.3658], ["Fe", "4a", 0, 0.4435, 0.2332], ["In", "4a", 0, 0.212, 0.6562], ["O", "4a", 0, 0.0532, 0.6568], ["O", "4a", 0, 0.2914, 0.0313], ["O", "4a", 0, 0.3209, 0.2872], ["O", "4a", 0, 0.349, 0.678], ["O", "4a", 0, 0.4981, 0.3827]], "relaxed_in": "r²SCAN+U (U = 2.5 eV on Fe)", "starting_structure": "a calculated one from the Alexandria database"}, "ground_state": {"method": "r²SCAN+U", "program": "dft", "energy_above_hull_meV_per_atom": 89, "band_gap_eV": 2.93, "magnetic_order": "antiferromagnetic"}, "notes_on_the_results": {"notes": ["The remaining notes are on the crystal's structure and ground state.", "The crystal lies 89 meV per atom above another structure of this formula, one built by analogy with a form of Ba₂InGaO₅, in space group Ima2."]}, "run_times": {"this_property": ["HSE06 single point with band energies (36 atoms, 12 k-points, bands at 7 k-points, spin-polarised): 2.2 min on 16 vCPUs (AMD EPYC)."]}}